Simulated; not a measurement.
{"formula": "Hf3Si2", "space_group": "P4/mbm", "property": "relaxed structure and ground state", "method": {"name": "PBE", "program": "dft", "in_general": "The crystal is relaxed with density functional theory in a plane-wave PAW code, using PBE, a GGA functional, with spin. DFT starts from a learned potential's guess (PET-MAD or PET-OMat) where that lies near the starting structure, and from the starting structure too where the guess goes far. A few collinear magnetic orders are tried wherever a moment survives, and the relaxation keeps the starting symmetry unless such an order lowers it. All this is at 0 K, for perfectly ordered crystals, without zero-point energy, spin–orbit coupling, a Hubbard U or long-range dispersion forces."}, "values": {"volume_Å3_per_atom": 18.14, "density_g_per_cm3": 10.83, "formation_energy_eV_per_atom": -0.796, "band_gap_eV": 0.0, "magnetic_order": "none"}, "structure": {"cell": {"a": 7.03, "c": 3.67}, "sites": [["Hf", "2a", 0, 0, 0], ["Hf", "4h", 0.1734, 0.6734, 0.5], ["Si", "4g", 0.376, 0.876, 0]], "relaxed_in": "PBE", "starting_structure": "a calculated one from the Materials Project", "before_relaxation": {"space_group": "P4/mbm", "cell": {"a": 6.99, "c": 3.663}, "sites": [["Hf", "2a", 0, 0, 0], ["Hf", "4h", 0.1732, 0.6732, 0.5], ["Si", "4g", 0.3764, 0.8764, 0]]}}, "notes_on_the_results": {"notes": ["Relaxed Hf₃Si₂: space group P4/mbm, 10 atoms in the primitive cell, 18.14 Å³ per atom, 10.83 g/cm³", "Neighbours: Hf1 has 4 Si at 2.78 Å and 10 Hf (8 at 3.18 and 2 at 3.67 Å). Hf2 has 6 Si (2 at 2.73 and 4 at 2.80 Å) and 11 Hf at 3.18 to 3.68 Å. Si has 1 Si at 2.46 Å and 8 Hf (2 at 2.73, 2 at 2.78 and 4 at 2.80 Å).", "Formation energy: −0.796 eV per atom, from hcp Hf (space group P6_3/mmc) and Si (space group Fd-3m).", "Magnetism: no moments. No lower state came from starting with parallel or opposed spins.", "Band gap (PBE): none, so it is a metal. The density of states at the Fermi level, averaged over about 0.1 eV, is 0.72 per eV per atom."]}, "run_times": {"this_calculation": ["PBE single point, 12 runs: from 8 s (10 atoms, 48 k-points, spin-polarised) to 62 s (20 atoms, 96 k-points, spin-polarised, light settings) on 4 vCPUs, summing to 4.6 min.", "PBE single point (20 atoms, 96 k-points, spin-polarised, light settings): 20 s on 16 vCPUs (Intel Xeon).", "PBE relaxation (10 atoms, 216 k-points, 5 steps): 15 s on 4 vCPUs (AMD EPYC).", "PBE relaxation (10 atoms, 450 k-points, 4 steps): 8 s on 16 vCPUs (AMD EPYC).", "PBE single point with band energies (10 atoms, 224 k-points, bands at 138 k-points): 16 s on 4 vCPUs (AMD EPYC).", "Together these used 28 vCPU-minutes."]}}